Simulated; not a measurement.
{"formula": "YbBr2", "space_group": "Pbca", "property": "relaxed structure and formation energy", "method": {"name": "r²SCAN+rVV10", "program": "our DFT code", "known_error": "On compounds with a large volume per atom in our tests, it missed measured formation enthalpies by 0.06 eV per atom and volumes by 1.7% on average. Its competing phases and elements may have used any of our builds. Put on one zero, their energies agreed within 0.13 meV per atom in nine of ten, but about one magnetic run in fifty ended in another state."}, "notes": ["The values with spin–orbit coupling rest on a further run, with no atom moved. All the others leave it out. In our tests on six compounds, our DFT code and VASP differed by 0.01 eV per atom on average in the coupling's effect on the formation energy.", "The hull is built from a list of measured and predicted phases of these elements, in the same method. Most of those were relaxed by a learned potential and then loosely by DFT, which in a few left the potential's cell as it was.", "A label such as Br1 counts that element's sites, in the structure's order.", "The formation energy is relative to fcc Yb and solid Br₂.", "A real form can lie above another if it is made at high pressure or temperature. DFT can also misrank two forms, as r²SCAN puts rutile above anatase, and hcp Co above bcc.", "r²SCAN binds trivalent Yb too weakly, by about 0.6 eV for each Yb atom beyond its usual error, and divalent YbCl₂ by 0.4, in our tests against measurement.", "With spin–orbit coupling a gap in r²SCAN+rVV10 is usually too narrow, so it needn't be nearer the real one than the gap without."], "caution": "Some of these results are doubtful; see the notes after them.", "values": {"formation_energy_eV_per_atom": -2.172, "energy_above_hull_meV_per_atom": 11, "cohesive_energy_eV_per_atom": 3.91, "band_gap_eV": 1.09, "gap_is_direct": true, "least_direct_gap_eV": 1.09, "density_g_per_cm3": 6.44, "volume_Å3_per_atom": 28.59, "magnetic_order": "none", "formation_energy_with_spin_orbit_eV_per_atom": -2.124, "band_gap_with_spin_orbit_eV": 0.57, "least_direct_gap_with_spin_orbit_eV": 0.57, "dimensions_of_bonding": 3, "is_polar": false, "nearest_neighbours_Å": {"Yb–Br": 2.89}, "neighbours": {"Yb": "7 Br at 2.89 to 3.03 Å", "Br1": "4 Yb at 2.96 to 3.03 Å", "Br2": "3 Yb (1 at 2.89, 1 at 2.90 and 1 at 3.00 Å)"}, "lowest_mixture_of_other_formulas": [{"formula": "Yb6Br13", "space_group": "C2/c", "share_of_atoms": 0.974, "formation_energy_eV_per_atom": -2.194, "structure_is_by_analogy": true}, {"formula": "Yb", "space_group": "Im-3m", "share_of_atoms": 0.026, "formation_energy_eV_per_atom": -0.03, "lies_below_the_elements_reference": true, "structure_is_from": "the Materials Project"}], "energy_above_that_mixture_meV_per_atom": -34}, "measured": ["Measured on YbBr2 (Pnnm): volume 33.46 Å³/atom (diffraction)."], "structure": {"cell": {"a": 6.985, "b": 13.496, "c": 7.279}, "sites": [["Yb", "8c", 0.223, 0.1097, 0.0517], ["Br", "8c", 0.0068, 0.0346, 0.7316], ["Br", "8c", 0.1615, 0.7039, 0.3918]], "relaxed_in": "r²SCAN+rVV10", "before_relaxation": {"source": "a calculated one from the Materials Project", "space_group": "Pbca", "cell": {"a": 7.051, "b": 13.809, "c": 7.286}, "sites": [["Yb", "8c", 0.226, 0.1118, 0.0478], ["Br", "8c", 0.0013, 0.0292, 0.7364], ["Br", "8c", 0.1502, 0.7066, 0.3842]]}}, "notes_on_the_results": {"notes": ["DFT reaches this structure both by itself and after a learned potential has taken the relaxation's first steps. No distortion of lower symmetry was looked for, except any that an order of spins or orbitals brings, so the crystal may be unstable against one.", "Through its 7 Br, Yb shares edges with 6 Yb, and corners with 6 Yb.", "The crystal lies 11 meV per atom above another structure of this formula, one built by analogy with a form of YbI₂, in space group P-3m1. That structure has a formation energy of −2.183 eV per atom and 31.4 Å³ per atom, and is listed with 3 atoms in its primitive cell. On its own mesh of k-points, that structure's gap is 1.1 eV in r²SCAN+rVV10.", "The relaxed crystal is itself among the listed phases, one from the Materials Project, and the Materials Project or the COD lists a sample in its space group.", "No moments survive from a start with parallel spins.", "The band gap is direct, at Γ. The valence bands are as high at the zone-boundary point k = (0.5, 0, 0), to within 0.01 eV. r²SCAN puts ytterbium's filled 4f states too high, so the real gap may be much wider than r²SCAN's. Here k is in the reciprocal axes of the conventional cell.", "Its band edges weren't searched for again with spin–orbit coupling, so its gap with that may be too wide."]}, "run_times": {"relaxation_and_ground_state": ["The learned potential PET-MAD, first guess at the structure, which DFT may not use (24 atoms): 20 s on 4 vCPUs (AMD EPYC).", "Our DFT code, r²SCAN+rVV10 single point, 3 runs (24 atoms): from 12 s (18 k-points, spin-polarised) to 15 s (64 k-points) on 16 vCPUs (AMD EPYC), summing to 40 s.", "Our DFT code, r²SCAN+rVV10 single point (24 atoms, 8 k-points): 15 s on 4 vCPUs (AMD EPYC).", "Our DFT code, r²SCAN+rVV10 relaxation, 2 runs (24 atoms, 5 steps): 16 s (18 k-points) and 18 s (36 k-points) on 16 vCPUs (AMD EPYC).", "Our DFT code, r²SCAN+rVV10 single point with band energies, 2 runs (24 atoms, 18 k-points): 15 s (bands at 15 k-points) and 18 s (bands at 36 k-points) on 16 vCPUs (AMD EPYC).", "Our DFT code, r²SCAN+rVV10+SOC single point with band energies (24 atoms, 8 k-points, bands at 13 k-points): 32 s on 16 vCPUs (AMD EPYC).", "Together these used 39 vCPU-minutes."]}}